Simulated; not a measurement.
{"formula": "Li6SeBr2Cl2", "space_group": "C2/m", "property": "band gap", "method": {"name": "HSE06, without phonons or spin–orbit coupling, but for the values that name the coupling", "program": "dft", "known_error": "In our tests on crystals other than halides to which it gave 4 to 6 eV, HSE06 missed 14 measured band gaps by 0.4 eV on average, nearly always too narrow, and 28 edges of absorption by as much, either way."}, "notes": ["Coordinates of k are in the reciprocal axes of the conventional cell."], "structure": {"cell": {"a": 7.57, "b": 10.932, "c": 7.184, "beta": 120.51}, "sites": [["Li", "4i", 0.2455, 0, 0.8697], ["Li", "8j", 0.1553, 0.1837, 0.2448], ["Se", "2a", 0, 0, 0], ["Br", "4h", 0, 0.1997, 0.5], ["Cl", "4g", 0, 0.3451, 0]], "relaxed_in": "r²SCAN", "starting_structure": "a calculated one from the Alexandria database"}, "values": {"band_gap_eV": 4.69, "gap_type": "indirect", "valence_top_at": "zone-boundary point k = (0, 1, 0)", "conduction_bottom_at": "Γ", "least_direct_gap_eV": 4.78, "least_direct_gap_at": "Γ", "band_gap_with_spin_orbit_eV": 4.66}, "ground_state": {"method": "r²SCAN", "program": "dft", "energy_above_hull_meV_per_atom": 74, "band_gap_eV": 4.15, "magnetic_order": "none"}, "notes_on_the_results": {"notes": ["The gap with spin–orbit coupling is HSE06's, less the 0.03 eV that the coupling takes from the gap in r²SCAN on this structure."]}, "run_times": {"this_property": ["HSE06 single point with band energies (11 atoms, 3×3×3 k-mesh, bands at 6 k-points): 15 s on 16 vCPUs (Intel Xeon).", "r²SCAN+SOC single point with band energies (11 atoms, 36 k-points, with a search for the band edges over many further k-points): 18 s on 16 vCPUs (Intel Xeon).", "Together these used 8.8 vCPU-minutes.", "Of these, the runs added for a study of the band edges with spin–orbit coupling (methods run: r²SCAN+SOC) used 4.8 vCPU-minutes.", "A calculation may also rest on runs that weren't added for it."]}}